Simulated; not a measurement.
{"formula": "Y4Fe4In", "space_group": "C2/m", "property": "orbital make-up of the electronic states", "method": {"name": "r²SCAN, with Löwdin's projections of the states", "program": "our DFT code", "known_error": "In our tests on 61 crystals, our DFT code and VASP agreed within 0.05 eV on a centre and 1 point on a share nine times in ten, but another choice of orbitals often changes a share by 10 to 60% of itself, and typically moves a centre by 0.1 eV, or by 0.3 for an early metal's d and 0.7 for a metal's p."}, "notes": ["Our DFT code projects the states on free atoms' orbitals, made orthogonal by Löwdin's method, and our own script averages over energy, so counts and shares are approximate.", "A shell's centre is the mean energy of the middle 80% of its filled states, over all its element's atoms, and its marks are the means around their 10% and 90% points. Its count includes its share of the bonds, so a formally empty shell has one too.", "Energies are from the Fermi level, and states are counted down to −12 eV, or −17 for Y 4d, In 5s and In 5p. A shell may have gaps between its marks, so its centre is a mean and needn't be a level. Weight in a distant band can pull a mark far out, and the centre too.", "Densities of states are of both spins, and are converged to about 5%, except beside narrow peaks and in dips. Those at the Fermi level are averaged over about 0.1 eV, so beside a steep edge they take in its tail.", "The rest of the states lies in shells that aren't named, such as most elements' outer s, or in no orbital, as between the atoms. Most metals' empty p shells aren't projected on, so their neighbours' counts and shares take in part of that weight.", "The d shell of Y is wide enough to take in part of the neighbours' states, so its weight in the filled states and at the Fermi level can be too high.", "These states are calculated without spin–orbit coupling, which would split In 5p.", "The remaining notes are on the crystal's structure and ground state.", "r²SCAN puts the magnetic metals Cr, Fe and Co too low in energy beside many of their compounds, so one that has been made can seem unstable, most of all where that element is among its competing phases.", "r²SCAN can give a metal moments that are too large, or that the real one lacks, and can choose the wrong order."], "caution": "The crystal's structure or ground state is in some doubt; see the notes after the results.", "structure": {"cell": {"a": 10.598, "b": 4.407, "c": 8.88, "beta": 109.99}, "sites": [["Y", "4i", 0.1068, 0, 0.3904], ["Y", "4i", 0.2405, 0, 0.8359], ["Fe", "4i", 0.402, 0, 0.3865], ["Fe", "4i", 0.4641, 0, 0.1604], ["In", "2a", 0, 0, 0]], "relaxed_in": "r²SCAN", "starting_structure": "a guess, made by putting other elements into a known structure and scaling its cell"}, "values": {"filled_shells": {"Y 4d": {"electrons_per_atom": 2.1, "centre_eV": -1.69, "lower_mark_eV": -3.8, "upper_mark_eV": -0.3}, "Fe 3d": {"electrons_per_atom": 6.8, "centre_eV": -2.28, "lower_mark_eV": -3.6, "upper_mark_eV": -0.6}, "In 5s": {"electrons_per_atom": 1.2, "centre_eV": -6.16, "lower_mark_eV": -7.3, "upper_mark_eV": -2.6}, "In 5p": {"electrons_per_atom": 2.7, "centre_eV": -2.32, "lower_mark_eV": -4.4, "upper_mark_eV": -0.5}}, "states_at_the_fermi_level_per_eV_per_atom": 0.75, "mean_states_per_eV_per_atom_in_ranges_from_the_fermi_level": {"−1.5 to 0 eV": 1.09, "−0.3 to 0 eV": 0.76, "0 to 0.3 eV": 0.79, "0 to 1.5 eV": 1.0}, "shares_at_the_fermi_level_percent": {"Fe 3d": 40, "Y 4d": 38, "In 5p": 6, "the rest": 15}, "states_at_the_fermi_level_per_eV_per_atom_of_its_element": {"Y 4d": 0.64, "Fe 3d": 0.68, "In 5s": 0.023, "In 5p": 0.42}}, "ground_state": {"method": "r²SCAN", "program": "our DFT code", "energy_above_hull_meV_per_atom": 205, "magnetic_order": "antiferromagnetic"}, "notes_on_the_results": {"notes": ["Within 1.5 eV of the Fermi level the density of states, per eV and atom and averaged over about 0.1 eV, is highest (1.46) at −0.95 eV. Within 1.5 eV of the Fermi level it is lowest (0.74) at −0.05 eV.", "The remaining notes are on the crystal's structure and ground state.", "In its magnetic order, a distortion shifts atoms by up to 0.03 Å, which is averaged out in the structure that is given."]}, "run_times": {"this_property": ["Our DFT code, r²SCAN single point with density of states (18 atoms, 175 k-points, 864-point k-mesh for the density of states, spin-polarised): 6.2 min on 16 vCPUs (AMD EPYC)."]}}